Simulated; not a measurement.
{"formula": "K2AgPu3O12", "space_group": "R-3m", "property": "orbital make-up of the electronic states", "method": {"name": "r²SCAN+U (U = 1 eV on Pu), with Löwdin's projections of the states", "program": "dft", "known_error": "We haven't tested it with a U on an f shell, and without a U another choice of orbitals often changes a share by 10 to 60% of itself, and typically moves a centre by 0.1 eV, or by 0.3 for an early metal's d and 0.7 for a metal's p."}, "notes": ["The DFT code projects the states on free atoms' orbitals, made orthogonal by Löwdin's method, and our own script averages over energy, so counts and shares are approximate.", "A shell's centre is the mean energy of the middle 80% of its filled states, over all its element's atoms, and its marks are the means around their 10% and 90% points. Its count includes its share of the bonds, so a formally empty shell has one too.", "What a shell has below the lowest energy that is counted, as in the 2s bands of N, O and F, is left out, so its count can be short.", "Energies are from the valence-band top, and states are counted down to −12 eV, or −17 for K 3p. A shell may have gaps between its marks, so its centre is a mean and needn't be a level. Weight in a distant band can pull a mark far out, and the centre too.", "The U lowers the filled states of the shell that it acts on and raises the empty ones, so these figures depend on its size.", "In reality the 5f states of Pu are much changed by spin–orbit coupling and by correlation, which are left out, so their figures are only a rough guide.", "The shares of the highest filled and the lowest empty state are means over any states that are degenerate with them. Those within 0.3 eV can differ, since a flatter band nearby can outweigh that state.", "The rest of the states lies in shells that aren't named, such as most elements' outer s, or in no orbital, as between the atoms. Most metals' empty p shells aren't projected on, so their neighbours' counts and shares take in part of that weight.", "The d shell of Pu is wide enough to take in part of the neighbours' states, so its weight in the filled states can be too high.", "The remaining notes are on the crystal's structure and ground state.", "With spin–orbit coupling a gap in r²SCAN+U is usually too narrow, so it needn't be nearer the real one than the gap without.", "r²SCAN+U can choose the wrong magnetic order, or give one to a crystal that really has none."], "caution": "The crystal's structure or ground state is in some doubt; see the notes after the results.", "values": {"filled_shells": {"K 3p": {"electrons_per_atom": 6.0, "centre_eV": -11.74, "lower_mark_eV": -12.2, "upper_mark_eV": -11.5}, "Ag 4d": {"electrons_per_atom": 9.9, "centre_eV": -1.35, "lower_mark_eV": -2.7, "upper_mark_eV": -0.7}, "Pu 6d": {"electrons_per_atom": 1.6, "centre_eV": -3.59, "lower_mark_eV": -4.3, "upper_mark_eV": -2.3}, "Pu 5f": {"electrons_per_atom": 4.8, "centre_eV": -2.03, "lower_mark_eV": -3.4, "upper_mark_eV": -0.7}, "O 2p": {"electrons_per_atom": 4.4, "centre_eV": -2.4, "lower_mark_eV": -4.0, "upper_mark_eV": -0.5}}, "shares_within_0.3_eV_of_the_valence_band_top_percent": {"O 2p": 74, "Pu 5f": 12, "Ag 4d": 9, "the rest": 6}, "shares_within_0.3_eV_of_the_conduction_band_bottom_percent": {"Pu 5f": 87, "O 2p": 10, "Pu 6d": 1, "the rest": 3}, "shares_of_the_highest_filled_state_percent": {"O 2p": 70, "Pu 5f": 20, "Ag 4d": 1, "the rest": 9}, "shares_of_the_lowest_empty_state_percent": {"Pu 5f": 97, "O 2p": 2, "the rest": 1}, "other_spins_edge_below_the_valence_band_top_eV": 0.08, "other_spins_edge_above_the_conduction_band_bottom_eV": 0.1, "top_and_bottom_have_opposite_spins": true}, "structure": {"cell": {"a": 7.892, "c": 15.991}, "sites": [["K", "6c", 0, 0, 0.3963], ["Ag", "3a", 0, 0, 0], ["Pu", "9d", 0.5, 0, 0.5], ["O", "18h", 0.1297, 0.8703, 0.1406], ["O", "18h", 0.1983, 0.8017, 0.9416]], "relaxed_in": "r²SCAN+U (U = 1 eV on Pu)", "starting_structure": "a calculated one from the Alexandria database"}, "ground_state": {"method": "r²SCAN+U", "program": "dft", "energy_above_hull_meV_per_atom": 131, "magnetic_order": "ferrimagnetic", "kind_of_order_is_decided_in_this_method": false}, "notes_on_the_results": {"notes": ["The highest energy at which K 3p holds most of the states is −11.42 eV, and the next band begins 6.75 eV above that.", "The remaining notes are on the crystal's structure and ground state.", "The crystal's relaxation moved far from the starting structure.", "The ground state's moments on plutonium are the spins alone, without the orbital moments that spin–orbit coupling brings. The real moments on plutonium, and their order, may be quite different, or they may vanish.", "The magnetic order is undecided, since the lowest states are too close to rank with confidence.", "The electrons with a U may settle in several states, and this is the lowest that a search found in this cell."]}, "run_times": {"this_property": ["r²SCAN+U single point with density of states (18 atoms, 4×4×4 k-mesh, 9×9×9 k-mesh for the density of states, spin-polarised): 2.1 min on 16 vCPUs (Intel Xeon)."]}}